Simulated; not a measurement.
{"subject": "A step of wet etching: the Si–Si bond of SiH(GeH₃)₂–SiH₃, attacked in water by HF, with 3 further water molecules", "context": "The cluster is a free molecule that stands for one site of SiGe, with no lattice to hold it. The etchant is met in dilute HF. Clusters and etchants are crossed systematically, so this needn't be a workable etch, and one step's rate isn't a film's etch rate.", "cluster_smiles": "[GeH3][SiH:1]([GeH3])[SiH3:2]", "etchant_smiles": "[FH:3]", "numbered_atoms": "1 is the centre, 2 leaves it, and 3 or an atom like it attacks. Protons on N, O, S and halogens are free to move, so the names are of the starting forms.", "total_charge": 0, "method": {"search": "A learned potential (OrbMol-v2), with a correction for the solvent that we fitted to DFT, searched at random for the complexes, intermediates and saddles, with protons passing directly or by way of the other molecules. It kept only paths on which the named etchant breaks the named bond, though a water may bind the centre too, and which leave the cluster's other bonds whole. So an attack by another of the molecules, on another bond or on a capping group may be faster. Most of that search ran on a quicker network that we taught to copy the potential, which then refined the lowest. All structures are closed shells, so no path by way of radicals, or of the solid's own electrons and holes, was searched.", "structures_and_vibrations": "B3LYP-D4 in PySCF, in a C-PCM continuum of water with SMD's radii (but at least 2 Å for metals), then converged the lowest candidates, followed each saddle downhill to both its ends by relaxations in short steps, and gave the vibrations, by differences of its forces. Its basis is def2-SVP on H to F, and def2-TZVP on heavier atoms without the main groups' f functions, with diffuse functions on N, chalcogens and halogens. Every structure, vibration and energy here is from DFT or beyond. ", "energies": "Final energies are single points by PySCF, in the def2-TZVPD basis with density fitting, in SMD's continuum of water at 25 °C, with SMD18's radii for Br and I and at least 2 Å for each metal. Elements past Kr have def2's scalar-relativistic core potentials, and there is no other relativity, no spin–orbit coupling and no counterpoise correction. The second continuum is C-PCM, with 1.2 times the van der Waals radii (1.32 Å for H, and at least 2.4 Å for metals) and no surface tensions. The values in a vacuum are on the same structures. There most ions with two or more negative charges don't bind their last electrons, which only the basis holds in. CCSD(T) is a composite estimate of its basis limit in a vacuum, with ωB97M-V's solvation energy added: Hartree–Fock in quadruple zeta, MP2's correlation extrapolated from triple and quadruple zeta (both by PySCF), and Psi4's DLPNO-CCSD(T) less its local MP2 in triple zeta, with its normal cut-offs, but for a tight one on pairs and looser ones on triples. The bases are jun-cc-pV(n+d)Z for H, B to F and Al to Cl, cc-pwCVnZ for the d block, and aug-cc-pwCVnZ less its highest diffuse shell for the heavier p block, with core potentials from Cu on. The d block's outer cores and the heavier p block's d shells are correlated, and other cores are frozen. On 14 small reactions of ours, the local approximation was 0.014 eV (0.6% of their mean size) from canonical CCSD(T) on average, and at most 0.04 eV (3%), and bound every complex a little too weakly.", "charges_and_bond_orders": "Charges, Wiberg's bond orders (both in intrinsic atomic orbitals) and frontier levels are ωB97M-V's in SMD. Atoms are numbered by their lines in that point's own structure, and angles are in degrees.", "free_energies": "A free energy adds to each method's energy the zero-point and thermal terms of a rigid rotor and harmonic oscillator, with Grimme's free-rotor entropy for soft modes, at 1 mol/L. Each state is the lowest arrangement that was found for it, with no symmetry number or entropy of conformers, so values are for one bond. Changes of conformer and of hydrogen bonds, the moves of protons away from an intermediate's centre or within the reactants' and products' complexes, and a metal's uptake of water are all taken to be fast.", "barriers_and_rates": "The barrier is the largest rise in free energy along the path, from the separate reactants, their complex, or any intermediate that is reached before that rise's top. B3LYP-D4, with estimated thermal terms, judges which minima off the path are so reached. But where such a minimum seemed deep enough to raise the barrier, and its way in lay within about 30 kJ/mol of that top, ωB97M-V at 25 °C settles it for all methods. Every method's barrier is along the path that is lowest by ωB97M-V, which needn't be its own lowest. Rates are Eyring's, with no tunnelling or recrossing. The continuum is that of pure water at 25 °C at every temperature, which is a rough stand-in for a hot or concentrated bath, and its own entropy is counted in the energy. Bringing molecules together costs a gas's entropy here, so a barrier from the separate reactants probably grows too fast with temperature, by roughly 15 kJ/mol in 100 K, and these rates give no reliable activation energy."}, "known_errors": "These calculations missed their check against measurements, in every method. On 31 measured rates of molecules in water, ωB97M-V's barriers are 13 kJ/mol (17%) off on average, which is over a hundredfold in rate. It orders 49 of 53 clearly different pairs of molecules' rates rightly, but its differences are about as far off as the measured ones are large. Against 19 etch rates of Si, Ge and their compounds, each taken as one site's barrier, it's 27 kJ/mol (30%) off, and orders only 16 of 21 clear pairs rightly, so it doesn't predict selectivities. Its 22 activation energies are 30 kJ/mol (51%) too low on average. No molecule tested an oxidation, fluoride's attack on Si, or any bond of Si or Ge but Si–O, and nothing tested HfO₂, ZrO₂, a low-k film or any III–V compound but AlN. For Si–Si and Si–H bonds, ωB97M-V's barriers are 4 kJ/mol (5%) off on average against five etch rates of silicon, in baths with no oxidant. In our own tests, three new searches in place of the one, with an earlier and less thorough way of following them up, moved 102 barriers by 4 kJ/mol (6%) on average, 13 of them by over 10, and by at most 26. Converging and vibrating the structures again in a triple-zeta basis on every atom moved 21 smaller cases' barriers by 1.2 kJ/mol (1.4%) on average, and by at most 4. The forces leave out the grid's response. Adding it, on a finer grid, moved 34 structures' free energies by 0.3 kJ/mol on average (0.4% of a typical barrier), and by at most 3.", "separate_reactants": {"about": "The zero of every level is the cluster alone at 1 mol/L, and the etchant together with its waters at 1 mol/L, each in the continuum.", "cluster": {"centre": "Si2", "centre's_charge": 0.09, "centre's_neighbours": [{"atoms": "Si2–Si1", "group": "SiH₃, which leaves", "length_ang": 2.343, "bond_order": 1.0, "charge": 0.41}, {"atoms": "Si2–Ge3", "group": "GeH₃", "length_ang": 2.392, "bond_order": 0.99, "charge": 0.25, "angle_from_the_leaving_atom": 110}, {"atoms": "Si2–Ge4", "group": "GeH₃", "length_ang": 2.392, "bond_order": 0.99, "charge": 0.25, "angle_from_the_leaving_atom": 110}, {"atoms": "Si2–H8", "group": "H", "length_ang": 1.49, "bond_order": 0.96, "charge": -0.1, "angle_from_the_leaving_atom": 109}], "highest_filled_eV": -9.526, "lowest_empty_eV": 1.182}, "etchant_with_its_waters": {"molecules": "HF + 3 H₂O", "highest_filled_eV": -11.694}}, "mechanism": "direct: no adduct of the new group was found to lie on the path", "lowest_path_found": [{"point": "the reactants' complex", "molecules": "Ge₂Si₂H₁₀ + HF + 3 H₂O", "free_energy_at_25_C_kJ_per_mol": {"ωB97M-V": 29.6, "PBE0-D3(BJ)": 28.5, "r²SCAN-D4": 29.6, "LC-ωPBE-D3(BJ)": 28.4, "ωB97M-V in C-PCM": 43.5}, "energy_without_thermal_terms_by_ωB97M-V_kJ_per_mol": -23.1, "centre": "Si2", "centre's_charge": 0.08, "centre's_neighbours": [{"atoms": "Si2–Si4", "group": "SiH₃, which leaves", "length_ang": 2.343, "bond_order": 1.0, "charge": 0.42}, {"atoms": "Si2–Ge1", "group": "GeH₃", "length_ang": 2.394, "bond_order": 0.99, "charge": 0.24, "angle_from_the_leaving_atom": 110}, {"atoms": "Si2–Ge3", "group": "GeH₃", "length_ang": 2.392, "bond_order": 0.99, "charge": 0.24, "angle_from_the_leaving_atom": 110}, {"atoms": "Si2–H12", "group": "H", "length_ang": 1.488, "bond_order": 0.96, "charge": -0.1, "angle_from_the_leaving_atom": 109}]}, {"point": "saddle 1", "what": "Between the two ends of its descents, Si2–F5 forms, Si2–Si4 breaks, H20 moves from O6 to Si4, H23 moves from F5 to O7 and H25 moves from O7 to O6.", "unstable_mode_per_cm": "178i", "that_mode_mostly_changes": ["Si4–H20", "O6–H20"], "free_energy_at_25_C_kJ_per_mol": {"ωB97M-V": 119.0, "PBE0-D3(BJ)": 126.4, "r²SCAN-D4": 122.1, "LC-ωPBE-D3(BJ)": 132.6, "ωB97M-V in C-PCM": 131.9}, "energy_without_thermal_terms_by_ωB97M-V_kJ_per_mol": 78.9, "centre": "Si2", "centre's_charge": 0.76, "centre's_neighbours": [{"atoms": "Si2–Si4", "group": "SiH₃, which leaves", "length_ang": 3.515, "bond_order": 0.1, "charge": -0.16}, {"atoms": "Si2–Ge1", "group": "GeH₃", "length_ang": 2.399, "bond_order": 0.96, "charge": 0.21, "angle_from_the_leaving_atom": 77}, {"atoms": "Si2–Ge3", "group": "GeH₃", "length_ang": 2.396, "bond_order": 0.97, "charge": 0.2, "angle_from_the_leaving_atom": 77}, {"atoms": "Si2–F5", "group": "F", "length_ang": 1.665, "bond_order": 0.56, "charge": -0.61, "hydrogen_bonds_accepted": 0, "angle_from_the_leaving_atom": 179}, {"atoms": "Si2–H12", "group": "H", "length_ang": 1.479, "bond_order": 0.92, "charge": -0.14, "angle_from_the_leaving_atom": 76}], "other_changing_bonds": [{"atoms": "Si4–H20", "length_ang": 2.063, "bond_order": 0.32}, {"atoms": "O6–H20", "length_ang": 1.093, "bond_order": 0.56}]}, {"point": "the products' complex", "molecules": "Ge₂SiH₇F + SiH₄ + 3 H₂O", "free_energy_at_25_C_kJ_per_mol": {"ωB97M-V": -43.9, "PBE0-D3(BJ)": -11.5, "r²SCAN-D4": -22.2, "LC-ωPBE-D3(BJ)": -28.1, "ωB97M-V in C-PCM": -35.2}, "energy_without_thermal_terms_by_ωB97M-V_kJ_per_mol": -82.7, "centre": "Si2", "centre's_charge": 0.79, "centre's_neighbours": [{"atoms": "Si2–Si4", "group": "SiH₄, which leaves", "length_ang": 4.148, "bond_order": 0, "charge": 0.58}, {"atoms": "Si2–Ge1", "group": "GeH₃", "length_ang": 2.394, "bond_order": 0.97, "charge": 0.2}, {"atoms": "Si2–Ge3", "group": "GeH₃", "length_ang": 2.394, "bond_order": 0.97, "charge": 0.21}, {"atoms": "Si2–F5", "group": "F", "length_ang": 1.668, "bond_order": 0.55, "charge": -0.61, "hydrogen_bonds_accepted": 0}, {"atoms": "Si2–H12", "group": "H", "length_ang": 1.481, "bond_order": 0.92, "charge": -0.14}], "imaginary_modes_counted_as_real_per_cm": ["24i"]}], "barrier": {"at_25_C_kJ_per_mol": {"ωB97M-V": 119.0, "PBE0-D3(BJ)": 126.4, "r²SCAN-D4": 122.1, "LC-ωPBE-D3(BJ)": 132.6, "ωB97M-V in C-PCM": 131.9}, "range_over_the_methods_kJ_per_mol": 13.6, "that_range_as_percent_of_ωB97M-V's_barrier": 11, "by_ωB97M-V_it_runs": "from the separate reactants to saddle 1", "its_parts_by_ωB97M-V_kJ_per_mol": {"energy_in_a_vacuum": 127.7, "the_continuum": -48.8, "zero_point_energy": -5.8, "thermal_enthalpy": 4.2, "minus_T_times_entropy": 41.8}, "the_same_rise_by_the_structures'_B3LYP-D4_kJ_per_mol": 139.5}, "rates": [{"celsius": 25, "barrier_by_ωB97M-V_kJ_per_mol": 119.0, "log10_of_the_rate_per_second_with_1_mol_per_L_of_etchant": {"ωB97M-V": -8.1, "PBE0-D3(BJ)": -9.4, "r²SCAN-D4": -8.6, "LC-ωPBE-D3(BJ)": -10.4, "ωB97M-V in C-PCM": -10.3}, "log10_of_the_dilute_rate_constant_from_the_separate_reactants_by_ωB97M-V_L_per_mol_s": -8.1}, {"celsius": 80, "barrier_by_ωB97M-V_kJ_per_mol": 127.5, "log10_of_the_rate_per_second_with_1_mol_per_L_of_etchant": {"ωB97M-V": -6.0, "PBE0-D3(BJ)": -7.1, "r²SCAN-D4": -6.4, "LC-ωPBE-D3(BJ)": -8.0, "ωB97M-V in C-PCM": -7.9}}], "net_reaction": {"about": "That bond's reaction with the neutral reagent, between separate molecules in the continuum with no explicit water, each at 1 mol/L but for water, which is pure. Against eight measured equilibria, ωB97M-V's net reactions are 28 kJ/mol (109%) too favourable for the four in which HF replaces a borate's OH, and 6 (47%) off on average for the rest. Against the NBS tables (Wagman et al., J. Phys. Chem. Ref. Data 11, Suppl. 2, 1982), ωB97M-V in SMD hydrates a lone HF 14 kJ/mol (43%) too weakly, and a water 4 kJ/mol (16%) too strongly, which by itself makes the side with HF too high.", "smiles": "F + [SiH3][SiH]([GeH3])[GeH3] >> F[SiH]([GeH3])[GeH3] + [SiH4]", "free_energy_at_25_C_kJ_per_mol": {"ωB97M-V": -96.5, "PBE0-D3(BJ)": -72.3, "r²SCAN-D4": -89.3, "LC-ωPBE-D3(BJ)": -80.3, "CCSD(T)": -88.9, "ωB97M-V in C-PCM": -96.4}, "energy_without_thermal_terms_by_ωB97M-V_kJ_per_mol": -87.6}, "other_saddles_or_held_points": {"about": "These are the structures' own B3LYP-D4 energies, with no thermal terms, above the reactants' complex. None is on the paths above.", "list": [{"between": ["the products' complex", "an adduct"], "is_a_saddle": true, "energy_kJ_per_mol": 112.0, "changing_bonds_ang": ["Si–Si 3.31", "Si–H 2.05", "O–H 1.10"]}, {"between": ["an intermediate with the bond broken and a new group on the centre", "an adduct"], "is_a_saddle": false, "energy_kJ_per_mol": 122.3, "changing_bonds_ang": ["Si–Si 3.82"]}]}, "starts_in_the_search": 8858, "series": ["SiH–SiH₃, with SiH₃ or GeH₃ on the centre, in which what changes is the number of GeH₃ groups on the centre", "SiH(GeH₃)₂–SiH₃ with each etchant"], "structures_ang": {"the separate cluster": ["Si -1.937 -0.608 0.933", "Si -0.317 0.484 -0.358", "Ge 1.332 1.467 1.070", "Ge 0.727 -1.076 -1.842", "H -2.601 0.336 1.872", "H -1.293 -1.685 1.732", "H -2.983 -1.226 0.074", "H -0.971 1.559 -1.157", "H 0.694 2.475 2.049", "H 2.033 0.369 1.898", "H 2.407 2.207 0.246", "H 1.813 -0.384 -2.692", "H 1.397 -2.203 -1.029", "H -0.302 -1.716 -2.797"], "the reactants' complex": ["Ge -2.247 0.613 0.488", "Si -0.096 1.231 -0.361", "Ge 1.352 1.720 1.479", "Si -0.292 3.104 -1.755", "F 2.411 -1.875 0.699", "O 0.271 -2.120 1.790", "O -1.089 -2.887 -0.386", "O 1.297 -2.618 -1.755", "H -3.015 -0.262 -0.527", "H -2.113 -0.184 1.803", "H -3.094 1.870 0.777", "H 0.465 0.095 -1.141", "H 2.829 1.791 1.035", "H 0.971 3.081 2.099", "H 1.225 0.646 2.579", "H 1.031 3.510 -2.302", "H -1.203 2.829 -2.899", "H -0.847 4.245 -0.980", "H -0.054 -1.275 2.143", "H -0.345 -2.361 1.041", "H 1.517 -1.946 1.192", "H -0.312 -2.785 -0.989", "H -1.750 -2.255 -0.709", "H 1.810 -2.320 -0.976", "H 1.278 -1.848 -2.344"], "saddle 1": ["Ge -0.887 -2.160 2.725", "Si 0.709 -1.396 1.105", "Ge 0.067 -1.591 -1.195", "Si -1.909 0.930 0.817", "F 1.972 -2.471 1.260", "O 0.677 2.137 -0.439", "O 3.002 0.984 -0.741", "O -0.131 2.345 -2.907", "H -1.488 -1.009 3.552", "H -0.160 -3.119 3.697", "H -2.035 -2.940 2.056", "H 1.333 -0.108 1.478", "H 0.673 -2.903 -1.754", "H -1.462 -1.679 -1.360", "H 0.593 -0.432 -2.062", "H -2.655 -0.378 0.933", "H -2.286 1.562 2.142", "H -2.868 1.668 -0.101", "H -0.970 2.827 -2.988", "H -0.090 1.536 0.055", "H 0.360 2.252 -1.399", "H 2.895 0.178 -1.272", "H 3.434 0.687 0.077", "H -0.336 1.439 -3.194", "H 1.561 1.640 -0.487"], "the products' complex": ["Ge 0.485 0.756 2.069", "Si -0.379 1.333 -0.088", "Ge -0.166 -0.314 -1.813", "Si 3.725 1.343 -0.691", "F 0.609 2.574 -0.602", "O -0.917 -2.902 1.281", "O -2.150 -0.522 0.722", "O -4.121 -0.725 -1.220", "H 1.647 1.696 2.457", "H 1.024 -0.689 2.079", "H -0.606 0.867 3.155", "H -1.702 1.996 -0.042", "H 0.954 0.096 -2.794", "H 0.194 -1.693 -1.229", "H -1.470 -0.460 -2.624", "H 5.082 0.739 -0.713", "H 3.383 1.822 -2.051", "H 3.713 2.477 0.263", "H 2.748 0.315 -0.261", "H -0.125 -2.633 1.776", "H -0.570 -3.199 0.424", "H -2.559 -0.211 1.544", "H -3.414 -0.667 -0.536", "H -3.647 -0.606 -2.057", "H -1.737 -1.393 0.950"]}, "run_times": ["search by a learned potential (OrbMol-v2) plus a model of solvation (25 atoms): 630 s on 32 vCPUs (AMD EPYC).", "convergence of saddles, with the descents to their ends, by B3LYP-D4 in C-PCM water, in PySCF, 6 runs (25 atoms): 347 to 2,944 s each on 8 vCPUs (AMD EPYC, Intel Xeon).", "relaxation of the lowest candidates by B3LYP-D4 in C-PCM water, in PySCF, 2 runs (25 atoms): 424 to 516 s each on 8 vCPUs (AMD EPYC).", "vibrations by B3LYP-D4 in C-PCM water, in PySCF, 4 runs (14 to 25 atoms): 206 to 1,312 s each on 16 vCPUs (AMD EPYC, Intel Xeon).", "def2-TZVPD single points in PySCF, in four functionals in SMD water, and in ωB97M-V also in C-PCM and a vacuum, 10 runs (2 to 25 atoms): 11 to 885 s each on 4 vCPUs (AMD EPYC, Intel Xeon).", "search by a learned potential (OrbMol-v2) plus a model of solvation, 3 runs (11 to 14 atoms): 18 to 238 s each on 16 vCPUs (AMD EPYC).", "relaxation of the lowest candidates by B3LYP-D4 in C-PCM water, in PySCF, 5 runs (2 to 14 atoms): 12 to 117 s each on 4 vCPUs (AMD EPYC).", "vibrations by B3LYP-D4 in C-PCM water, in PySCF, 4 runs (2 to 11 atoms): 7 to 245 s each on 4 vCPUs (AMD EPYC).", "search by a learned potential (OrbMol-v2) plus a model of solvation, 2 runs (2 to 5 atoms): 11 to 16 s each on 4 vCPUs (AMD EPYC)."]}